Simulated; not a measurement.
{"formula": "Ag6MnBr12", "space_group": "R-3", "property": "plasma frequency and Fermi velocity", "method": {"name": "r²SCAN+U+rVV10 (U = 1.7 eV on Mn)", "program": "The DFT code and BoltzTraP2 26.3.1", "known_error": "In our tests on 28 metals, its plasma frequencies missed the measured ones by 13% in the median and were mostly too high, most of all in the magnets Fe and FeSn, at 1.7 and 2.6 times the measured."}, "notes": ["BoltzTraP2 interpolated the bands from 188 irreducible k-points. The sums over the Fermi surface are at 300 K, without spin–orbit coupling. The plasma frequency is Drude's, unscreened. All electrons are taken to have one mean free path λ, which isn't calculated. Correlations that make electrons heavier are left out.", "These figures depend on the U, and this method can leave a real Mott insulator metallic.", "These are the figures of the magnetic order that is given, and can change much with that order.", "The remaining notes are on the crystal's structure and ground state.", "r²SCAN+U+rVV10 can choose the wrong magnetic order, or give one to a crystal that really has none."], "caution": "The crystal's structure or ground state is in some doubt; see the notes after the results.", "structure": {"cell": {"a": 11.695, "c": 12.838}, "sites": [["Ag", "18f", 0.0293, 0.266, 0.6681], ["Mn", "3a", 0, 0, 0], ["Br", "18f", 0.0106, 0.1885, 0.3749], ["Br", "18f", -0.0031, 0.1822, 0.882]], "relaxed_in": "r²SCAN+U+rVV10 (U = 1.7 eV on Mn)", "starting_structure": "a calculated one from the Alexandria database"}, "values": {"plasma_frequency_eV": 1.21, "rms_fermi_velocity_1e5_m_per_s": 1.56, "resistivity_times_mean_free_path_1e-16_ohm_m2": 56.2, "lowest_plasma_frequency_eV": 0.73, "highest_plasma_frequency_eV": 1.39, "resistivity_times_mean_free_path_along_best_axis_1e-16_ohm_m2": 44.2, "resistivity_times_mean_free_path_along_worst_axis_1e-16_ohm_m2": 122, "spin_polarisation_of_current_percent": -6}, "ground_state": {"method": "r²SCAN+U+rVV10", "program": "dft", "energy_above_hull_meV_per_atom": 46, "magnetic_order": "ferromagnetic"}, "notes_on_the_results": {"notes": ["The plasma frequency is 1.39 eV in the ab plane and 0.73 along c, with a root mean square of 1.21.", "The resistivity times λ is 44.2 × 10⁻¹⁶ Ω m² in the ab plane and 122 along c, with a harmonic mean of 56.2.", "The mean plasma frequency is 0.83 eV for the majority spin and 0.88 eV for the minority spin, which add in squares. In these sums the two spins have 0.37 and 0.25 states per eV and atom, with root-mean-square velocities of 1.39 and 1.77 × 10⁵ m/s. With one relaxation time, the current's spin polarisation is 6%, in favour of the minority spin.", "The remaining notes are on the crystal's structure and ground state.", "The crystal's relaxation moved far from the starting structure.", "The crystal's strongest bonds, judged by their lengths, formed layers before its relaxation, and now form a three-dimensional network.", "The crystal comes out as a metal with its U, which suits insulators: a U favours moments, and an order of charges or orbitals that would open a gap can be missed."]}, "run_times": {"this_property": ["r²SCAN+U+rVV10 single point with band energies, 7 runs (19 atoms, 256 k-points, spin-polarised): from 26 s (bands at 32 k-points) to 3.0 min (bands at 160 k-points) on 16 vCPUs, summing to 13 min.", "BoltzTraP2, band interpolation and Boltzmann transport, 3 runs (19 atoms, 12 bands): from 3 s (32 irreducible k-points) to 3 s (188 irreducible k-points) on 4 vCPUs (Intel Xeon), summing to 9 s.", "Together these used 3.5 vCPU-hours."]}}